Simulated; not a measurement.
{"material": "amorphous Ti₀.₉Lu₀.₁O₁.₉₅ on monolayer MoSe₂", "family": "amorphous insulators on monolayer channels", "design": {"channel": "MoSe2", "host": "Ti", "guest": "Lu", "share": 0.1, "nitrogen": 0}, "what": "one periodic stack of amorphous Ti₀.₉Lu₀.₁O₁.₉₅ and monolayer MoSe₂, with two interfaces", "formula": "Lu4Mo12Ti37H8O84Se24", "method": "A stack is periodic, with one perfect trigonal prismatic sheet of 12 formula units between the two faces of a film of the insulator. The film was melted and quenched alone by the learned potential PET-MAD, with every mass set to 25 u, and four hydrogens on each face, which extra anions balance (two H₂O in an oxide). Restraints kept it within 21 Å, the anions apart, and each hydrogen on an anion near its face. That potential, with D3's dispersion, laid the sheet on the film and set the stack's height. Then r²SCAN+rVV10 relaxed its atoms for up to about eight steps at Γ, and r²SCAN at one other k-point lined up the sheet and the film's middle by the potentials at their atoms. The insulator's edges are medians over 6 cells of the glass alone, which PET-MAD quenched and r²SCAN relaxed. They are from PBE0 with 1/ε∞ of exact exchange, in one snapshot of PET-MAD's zero-point and 300 K vibrations. The sheet is cut from the 2H crystal, as r²SCAN+rVV10 relaxes that. Its edges are the free sheet's in HSE06, each moved as spin–orbit coupling moves r²SCAN's. The code is our DFT code, but for the crystal, the spin–orbit shifts and the glass's ε∞, which are VASP's.", "check_against_measurements": {"summary": "This method failed its check, against 20 barriers for holes by photoemission on MoS₂ and WS₂ of one or more layers. A change of insulator was 1.31 eV off (root mean square), where 0.5 was allowed and predicting no change gives 1.28. The values were 1.0 eV off, and the worst, one each of TiO₂ and ZnO, 2.5 eV. Three changes of channel on silica were 0.95 eV off, against 0.57. Six conduction edges by internal photoemission were from 0.4 eV too low to 1.4 eV too high. These figures are from before hydrogen was tethered to the anions in the melt. The channel's gap, which the barrier for electrons subtracts, is unchecked, as are the density, the permittivity and the bonds.", "properties": {}}, "caveats": ["The barriers rest on the dipoles of the film's faces, which the potential and the assumed amount of hydrogen set, and the standard errors leave that out. The potential feels no long-range field, and nothing keeps a film unpolarised. So a stack's barriers are for the film's middle, between faces whose own can differ by 2 eV. An insulator that is grown on a sheet may meet it quite differently, and its screening of the sheet's gap isn't included.", "A stack has a gap if r²SCAN gives it over 0.3 eV at its one k-point. The others are averaged in, and the mean is unsound if they are the majority.", "By our own rule, a cell is partly crystallised if its cations' strongest Bragg peak is over half a perfect crystal's. Glassy ones have 0.15 to 0.4 of it, and some lie between.", "The hybrid's gaps of these glasses can miss those of real films by about 2 eV either way. Silica's is 9.9 eV against a measured 8.9 (Afanas'ev and Stesmans, 2000).", "The quick quench leaves defects in some films, such as molecules of water, or silicon with under four anions."], "this_stack": {"electron_barrier_ev": 0.26, "hole_barrier_ev": 2.67, "r2scan_gap_at_one_k_point_ev": 1.519}, "mean_of_all_stacks": {"electron_barrier_ev": 0.2, "hole_barrier_ev": 2.732, "percent_with_a_gap": 100.0}, "partly_crystallised": false, "strongest_bragg_peak_of_the_cations": 0.218, "closest_pair_across_without_hydrogen": {"atoms": "Se–O", "angstrom": 2.93}, "hydrogens_on_no_anion": 0, "oxygens_with_two_or_more_hydrogens": 0, "quench_ps": 14.4, "structure_from_learned_potential": {"lattice_angstrom": [[11.46, 0.0, 0.0], [-5.73, 9.924, 0.0], [0.0, 0.0, 22.819]], "sites_fractional": [["Mo", 0.1569, 0.6426, 0.0661], ["Se", 0.8234, 0.3099, 0.9937], ["Se", 0.8243, 0.3085, 0.139], ["Mo", 0.3237, 0.9757, 0.0664], ["Se", 0.989, 0.6423, 0.9941], ["Se", 0.9915, 0.643, 0.1391], ["Mo", 0.1578, 0.1426, 0.0662], ["Se", 0.8244, 0.8101, 0.9948], ["Se", 0.8237, 0.8107, 0.1381], ["Mo", 0.3236, 0.4756, 0.0659], ["Se", 0.9911, 0.143, 0.9934], ["Se", 0.9909, 0.1429, 0.1381], ["Mo", 0.4902, 0.809, 0.0656], ["Se", 0.1571, 0.4762, 0.9933], ["Se", 0.1566, 0.4756, 0.1381], ["Mo", 0.4892, 0.3076, 0.067], ["Se", 0.1573, 0.9757, 0.9939], ["Se", 0.1576, 0.9766, 0.139], ["Mo", 0.6566, 0.6422, 0.0664], ["Se", 0.3246, 0.309, 0.9936], ["Se", 0.3228, 0.3095, 0.1388], ["Mo", 0.8238, 0.9772, 0.066], ["Se", 0.4913, 0.6421, 0.9931], ["Se", 0.4892, 0.6423, 0.1383], ["Mo", 0.6571, 0.1427, 0.0661], ["Se", 0.3234, 0.8091, 0.9933], ["Se", 0.3239, 0.8084, 0.1384], ["Mo", 0.8238, 0.4753, 0.0672], ["Se", 0.4903, 0.1425, 0.9937], ["Se", 0.4905, 0.1411, 0.1385], ["Mo", 0.9913, 0.8098, 0.0667], ["Se", 0.656, 0.473, 0.996], ["Se", 0.6561, 0.476, 0.1389], ["Mo", 0.9904, 0.3093, 0.066], ["Se", 0.6568, 0.9765, 0.9928], ["Se", 0.6561, 0.9755, 0.1381], ["Lu", 0.977, 0.5324, 0.4027], ["O", 0.1808, 0.9773, 0.3136], ["Ti", 0.221, 0.2058, 0.7259], ["Ti", 0.9105, 0.4916, 0.764], ["Ti", 0.6717, 0.6968, 0.8279], ["O", 0.8984, 0.5877, 0.6893], ["O", 0.7002, 0.6246, 0.8937], ["O", 0.1875, 0.7307, 0.2824], ["O", 0.8691, 0.3067, 0.4823], ["O", 0.3644, 0.8827, 0.7844], ["O", 0.7931, 0.9831, 0.2668], ["O", 0.706, 0.3391, 0.7227], ["Ti", 0.4832, 0.2493, 0.5371], ["O", 0.9434, 0.7645, 0.2646], ["O", 0.1056, 0.3766, 0.5826], ["O", 0.4329, 0.9124, 0.3245], ["O", 0.2153, 0.3536, 0.7568], ["O", 0.2264, 0.2582, 0.2827], ["Ti", 0.4078, 0.9525, 0.5277], ["O", 0.7424, 0.7888, 0.7523], ["O", 0.1375, 0.5694, 0.469], ["Lu", 0.4597, 0.4162, 0.4248], ["O", 0.8848, 0.0306, 0.7383], ["O", 0.3718, 0.0784, 0.576], ["O", 0.0085, 0.2917, 0.26], ["O", 0.4761, 0.222, 0.2778], ["Ti", 0.6738, 0.8272, 0.3029], ["O", 0.3213, 0.6734, 0.3868], ["O", 0.8424, 0.4167, 0.8386], ["O", 0.7503, 0.454, 0.2689], ["Ti", 0.6524, 0.2931, 0.3248], ["Lu", 0.9662, 0.2747, 0.6628], ["Ti", 0.3627, 0.5204, 0.7645], ["O", 0.8566, 0.3625, 0.6163], ["O", 0.6218, 0.4721, 0.355], ["Ti", 0.7788, 0.6705, 0.7083], ["O", 0.7222, 0.1955, 0.2935], ["O", 0.4849, 0.0906, 0.6946], ["O", 0.5091, 0.7642, 0.2756], ["O", 0.6273, 0.3974, 0.4822], ["O", 0.604, 0.6016, 0.5575], ["O", 0.7801, 0.3701, 0.3845], ["O", 0.8275, 0.5812, 0.5884], ["O", 0.6729, 0.6713, 0.261], ["Ti", 0.2383, 0.724, 0.7522], ["O", 0.5124, 0.5269, 0.8034], ["Ti", 0.1752, 0.3843, 0.3044], ["O", 0.0946, 0.2912, 0.4671], ["O", 0.7038, 0.7534, 0.6471], ["Ti", 0.2985, 0.163, 0.3139], ["O", 0.6397, 0.8416, 0.5309], ["Ti", 0.22, 0.3257, 0.5451], ["O", 0.1281, 0.0695, 0.7788], ["O", 0.555, 0.1677, 0.3837], ["O", 0.1157, 0.655, 0.5947], ["Ti", 0.1995, 0.4558, 0.4272], ["O", 0.0717, 0.6438, 0.7829], ["O", 0.6428, 0.888, 0.3766], ["O", 0.898, 0.5595, 0.4833], ["O", 0.2247, 0.076, 0.665], ["O", 0.58, 0.3193, 0.8284], ["Ti", 0.7617, 0.5709, 0.5144], ["Ti", 0.3357, 0.0051, 0.6521], ["O", 0.5739, 0.8703, 0.7173], ["O", 0.7189, 0.1111, 0.427], ["O", 0.1228, 0.1394, 0.554], ["O", 0.4077, 0.2925, 0.7353], ["Ti", 0.4974, 0.5273, 0.6289], ["Ti", 0.9068, 0.1611, 0.4427], ["O", 0.633, 0.0661, 0.7941], ["Ti", 0.3392, 0.7208, 0.3086], ["O", 0.7537, 0.58, 0.7791], ["Ti", 0.5463, 0.9949, 0.3826], ["O", 0.7535, 0.1093, 0.6763], ["Ti", 0.744, 0.9242, 0.6888], ["O", 0.3652, 0.7437, 0.5205], ["O", 0.2453, 0.8761, 0.501], ["O", 0.9343, 0.159, 0.3647], ["O", 0.0335, 0.862, 0.5971], ["O", 0.3519, 0.3744, 0.6052], ["O", 0.5934, 0.3367, 0.5992], ["O", 0.8104, 0.7525, 0.4971], ["O", 0.0874, 0.1808, 0.669], ["O", 0.5956, 0.7984, 0.8428], ["O", 0.3941, 0.8859, 0.6095], ["Lu", 0.9927, 0.4704, 0.5438], ["O", 0.0802, 0.431, 0.3667], ["Ti", 0.9571, 0.9347, 0.7681], ["O", 0.6334, 0.5062, 0.6791], ["Ti", 0.4747, 0.6646, 0.5173], ["Ti", 0.572, 0.405, 0.7647], ["Ti", 0.6505, 0.1498, 0.7249], ["O", 0.7688, 0.7649, 0.3625], ["O", 0.8578, 0.9924, 0.461], ["O", 0.4164, 0.6309, 0.5979], ["Ti", 0.7601, 0.6059, 0.3171], ["O", 0.4452, 0.9147, 0.4454], ["Ti", 0.2994, 0.7, 0.6114], ["O", 0.5501, 0.1424, 0.5032], ["Ti", 0.8645, 0.1592, 0.2936], ["Ti", 0.063, 0.039, 0.6166], ["O", 0.9603, 0.8295, 0.7066], ["Ti", 0.7468, 0.4255, 0.6407], ["Ti", 0.6987, 0.2538, 0.4502], ["O", 0.5652, 0.6565, 0.4462], ["O", 0.3432, 0.6591, 0.7927], ["O", 0.3643, 0.2829, 0.5019], ["O", 0.3526, 0.2253, 0.3823], ["Ti", 0.7253, 0.8166, 0.4305], ["O", 0.9186, 0.6417, 0.3497], ["Ti", 0.0921, 0.7963, 0.3175], ["O", 0.4485, 0.5691, 0.698], ["O", 0.8674, 0.9765, 0.6123], ["O", 0.1972, 0.8312, 0.6849], ["O", 0.3328, 0.4891, 0.4926], ["Ti", 0.7569, 0.8102, 0.5668], ["O", 0.2574, 0.6394, 0.685], ["O", 0.2708, 0.5434, 0.2726], ["O", 0.1403, 0.7601, 0.3959], ["Ti", 0.5227, 0.8782, 0.7918], ["O", 0.8827, 0.851, 0.8416], ["O", 0.2992, 0.4259, 0.3749], ["O", 0.9641, 0.3856, 0.7356], ["Ti", 0.0394, 0.7384, 0.6419], ["Ti", 0.2583, 0.7539, 0.4455], ["H", 0.4825, 0.2005, 0.2372], ["H", 0.5818, 0.6102, 0.2483], ["H", 0.8269, 0.4686, 0.246], ["H", 0.9489, 0.8359, 0.2405], ["H", 0.8694, 0.3537, 0.8517], ["H", 0.7274, 0.5593, 0.8847], ["H", 0.6722, 0.3417, 0.8399], ["H", 0.9286, 0.8444, 0.8757]]}, "structure_after_r2scan": {"lattice_angstrom": [[11.46, 0.0, 0.0], [-5.73, 9.924, 0.0], [0.0, 0.0, 22.819]], "sites_fractional": [["Mo", 0.1572, 0.6111, 0.0653], ["Se", 0.8238, 0.2785, 0.9925], ["Se", 0.8237, 0.2777, 0.1382], ["Mo", 0.3237, 0.9441, 0.0653], ["Se", 0.9903, 0.6112, 0.9925], ["Se", 0.9908, 0.611, 0.1386], ["Mo", 0.1568, 0.1113, 0.0652], ["Se", 0.8262, 0.7811, 0.9935], ["Se", 0.8244, 0.7797, 0.1368], ["Mo", 0.3237, 0.4445, 0.0647], ["Se", 0.9908, 0.1123, 0.9921], ["Se", 0.9912, 0.1126, 0.1386], ["Mo", 0.4905, 0.7779, 0.0649], ["Se", 0.157, 0.4449, 0.9921], ["Se", 0.1576, 0.4445, 0.1379], ["Mo", 0.4896, 0.277, 0.0651], ["Se", 0.1574, 0.9446, 0.9924], ["Se", 0.1579, 0.9454, 0.1385], ["Mo", 0.6571, 0.6115, 0.0648], ["Se", 0.3234, 0.2774, 0.992], ["Se", 0.3233, 0.2779, 0.1379], ["Mo", 0.8245, 0.9473, 0.0654], ["Se", 0.4911, 0.6114, 0.9917], ["Se", 0.4897, 0.6108, 0.1375], ["Mo", 0.6569, 0.1113, 0.0653], ["Se", 0.3236, 0.7777, 0.9922], ["Se", 0.3242, 0.7774, 0.1383], ["Mo", 0.8236, 0.4447, 0.0656], ["Se", 0.4902, 0.1107, 0.9922], ["Se", 0.4903, 0.1109, 0.1381], ["Mo", 0.9919, 0.7785, 0.0656], ["Se", 0.6562, 0.4433, 0.9932], ["Se", 0.6556, 0.4445, 0.1377], ["Mo", 0.991, 0.2785, 0.0653], ["Se", 0.6572, 0.9453, 0.9922], ["Se", 0.6563, 0.9443, 0.138], ["Lu", 0.9728, 0.5596, 0.4114], ["O", 0.178, 0.9925, 0.3131], ["Ti", 0.206, 0.1935, 0.7163], ["Ti", 0.9148, 0.5199, 0.7718], ["Ti", 0.6812, 0.6839, 0.8241], ["O", 0.9043, 0.5922, 0.6917], ["O", 0.7122, 0.613, 0.8887], ["O", 0.1819, 0.7433, 0.2866], ["O", 0.8523, 0.2942, 0.4871], ["O", 0.3869, 0.8451, 0.7977], ["O", 0.781, 0.0031, 0.2756], ["O", 0.6908, 0.336, 0.712], ["Ti", 0.4945, 0.2724, 0.534], ["O", 0.9392, 0.7664, 0.2667], ["O", 0.1198, 0.3819, 0.5933], ["O", 0.4316, 0.9249, 0.3231], ["O", 0.1798, 0.3426, 0.7328], ["O", 0.2212, 0.2737, 0.2823], ["Ti", 0.4213, 0.9734, 0.5271], ["O", 0.7451, 0.779, 0.7477], ["O", 0.1374, 0.5928, 0.4731], ["Lu", 0.4589, 0.4312, 0.4214], ["O", 0.874, 0.0215, 0.7461], ["O", 0.4034, 0.1111, 0.5792], ["O", 0.9944, 0.3001, 0.263], ["O", 0.4749, 0.2357, 0.2754], ["Ti", 0.6662, 0.8375, 0.3053], ["O", 0.316, 0.6848, 0.3896], ["O", 0.8355, 0.4538, 0.8478], ["O", 0.7642, 0.4776, 0.2708], ["Ti", 0.6486, 0.3176, 0.3242], ["Lu", 0.9988, 0.3031, 0.6758], ["Ti", 0.3493, 0.475, 0.7628], ["O", 0.8794, 0.3845, 0.6201], ["O", 0.6163, 0.4821, 0.3491], ["Ti", 0.7755, 0.6723, 0.6959], ["O", 0.7206, 0.2216, 0.2946], ["O", 0.4828, 0.0819, 0.7014], ["O", 0.4992, 0.7638, 0.2788], ["O", 0.622, 0.4125, 0.4734], ["O", 0.5864, 0.6035, 0.5585], ["O", 0.7812, 0.3951, 0.3864], ["O", 0.8273, 0.6316, 0.6034], ["O", 0.6803, 0.6945, 0.2596], ["Ti", 0.2471, 0.686, 0.7715], ["O", 0.5191, 0.5219, 0.8022], ["Ti", 0.1583, 0.3861, 0.3079], ["O", 0.0856, 0.3211, 0.4761], ["O", 0.6848, 0.7531, 0.6464], ["Ti", 0.2952, 0.1777, 0.3108], ["O", 0.6409, 0.8441, 0.5258], ["Ti", 0.2246, 0.336, 0.5455], ["O", 0.1277, 0.0663, 0.7734], ["O", 0.5554, 0.1854, 0.383], ["O", 0.1152, 0.6511, 0.5937], ["Ti", 0.1951, 0.4783, 0.4281], ["O", 0.0799, 0.6598, 0.7896], ["O", 0.6306, 0.8928, 0.38], ["O", 0.8873, 0.5455, 0.4998], ["O", 0.2302, 0.0911, 0.6572], ["O", 0.5786, 0.309, 0.8198], ["Ti", 0.7469, 0.5586, 0.5234], ["Ti", 0.3454, 0.0155, 0.6506], ["O", 0.5899, 0.889, 0.7171], ["O", 0.7352, 0.1379, 0.4095], ["O", 0.1217, 0.1503, 0.5486], ["O", 0.3871, 0.3146, 0.7402], ["Ti", 0.4887, 0.5428, 0.6325], ["Ti", 0.9069, 0.1737, 0.442], ["O", 0.6557, 0.0899, 0.7951], ["Ti", 0.3308, 0.7263, 0.3101], ["O", 0.7526, 0.5723, 0.7722], ["Ti", 0.5455, 0.0119, 0.3791], ["O", 0.7747, 0.1261, 0.677], ["Ti", 0.7538, 0.9357, 0.6866], ["O", 0.3722, 0.7649, 0.5197], ["O", 0.2572, 0.9032, 0.5044], ["O", 0.9662, 0.1898, 0.3663], ["O", 0.0482, 0.8741, 0.5855], ["O", 0.3565, 0.3824, 0.6078], ["O", 0.6443, 0.3905, 0.5804], ["O", 0.7962, 0.7377, 0.4973], ["O", 0.0545, 0.1491, 0.6668], ["O", 0.6138, 0.7981, 0.8382], ["O", 0.4089, 0.9058, 0.6084], ["Lu", 0.0074, 0.4515, 0.542], ["O", 0.0686, 0.4524, 0.3727], ["Ti", 0.9577, 0.9277, 0.7639], ["O", 0.618, 0.5042, 0.6772], ["Ti", 0.4679, 0.673, 0.5186], ["Ti", 0.5722, 0.4061, 0.7604], ["Ti", 0.66, 0.1569, 0.7229], ["O", 0.7556, 0.7725, 0.3635], ["O", 0.8497, 0.0012, 0.4582], ["O", 0.4035, 0.6423, 0.601], ["Ti", 0.7642, 0.6263, 0.316], ["O", 0.4493, 0.9342, 0.4442], ["Ti", 0.2958, 0.7195, 0.6181], ["O", 0.5541, 0.161, 0.4984], ["Ti", 0.8575, 0.1774, 0.3032], ["Ti", 0.0585, 0.0369, 0.6078], ["O", 0.9588, 0.8373, 0.6955], ["Ti", 0.7685, 0.4426, 0.6423], ["Ti", 0.7005, 0.2678, 0.4454], ["O", 0.5488, 0.6598, 0.4458], ["O", 0.2843, 0.5667, 0.8052], ["O", 0.3682, 0.2998, 0.5015], ["O", 0.3522, 0.2396, 0.3788], ["Ti", 0.7111, 0.8236, 0.4325], ["O", 0.9156, 0.6707, 0.3587], ["Ti", 0.0898, 0.8124, 0.3208], ["O", 0.4347, 0.5777, 0.704], ["O", 0.8629, 0.9635, 0.6066], ["O", 0.2002, 0.8465, 0.6708], ["O", 0.3243, 0.5002, 0.4957], ["Ti", 0.7485, 0.8002, 0.5652], ["O", 0.2626, 0.6632, 0.6934], ["O", 0.253, 0.5487, 0.278], ["O", 0.1419, 0.7814, 0.3999], ["Ti", 0.5645, 0.9032, 0.7954], ["O", 0.8934, 0.8327, 0.8353], ["O", 0.2838, 0.43, 0.3779], ["O", 0.9484, 0.3964, 0.7461], ["Ti", 0.0379, 0.7467, 0.6336], ["Ti", 0.2624, 0.7751, 0.4482], ["H", 0.4796, 0.1907, 0.24], ["H", 0.5941, 0.6345, 0.2415], ["H", 0.8398, 0.4889, 0.2477], ["H", 0.9402, 0.8178, 0.233], ["H", 0.8697, 0.4061, 0.87], ["H", 0.754, 0.5571, 0.8848], ["H", 0.6687, 0.3443, 0.8376], ["H", 0.9366, 0.8374, 0.8722]]}, "definitions": "The barrier for holes is the channel's valence edge less the insulator's, and that for electrons is the insulator's conduction edge less the channel's. By our own rule, the glass's valence edge passes over one filled level for every 20 anions, which in oxides usually puts it 0.2 to 0.7 eV under the highest, and with nitrogen can put it further. Its conduction edge passes over up to as many empty levels that are spread over fewer than ten atoms.", "run_times": ["r²SCAN and HSE06 on the channel in our DFT code, 2 runs (3 to 12 atoms): 10 to 58 s each on 16 vCPUs (AMD EPYC).", "melt, quench and vibrations of the glass with PET-MAD, 6 runs (106 atoms): 2,123 to 3,692 s each on 4 vCPUs (AMD EPYC).", "r²SCAN relaxation of the glass in our DFT code, 6 runs (106 atoms): 221 to 497 s each on 16 vCPUs (AMD EPYC).", "levels of the glass in our DFT code, once with HSE06 and twice with dielectric-dependent PBE0, 6 runs (106 atoms): 310 to 651 s each on 16 vCPUs (AMD EPYC, Intel Xeon).", "melt and quench of the film with PET-MAD, 16 runs (133 atoms): 1,618 to 2,297 s each on 4 vCPUs (AMD EPYC).", "relaxation of the sheet on the film with PET-MAD and D3, 16 runs (169 atoms): 446 to 857 s each on 4 vCPUs (AMD EPYC).", "r²SCAN+rVV10 relaxation of the stack in our DFT code, 15 runs (169 atoms): 89 to 250 s each on 16 vCPUs (AMD EPYC).", "r²SCAN+rVV10 relaxation of the stack in our DFT code, with no result as it stopped with an error, 2 runs: 233 to 266 s each on 16 vCPUs (AMD EPYC, Intel Xeon)."]}